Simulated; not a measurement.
{"formula": "CuO", "space_group": "P4_2/mmc", "property": "a calculation that gave no result", "of": {"calculation": "the electrons' response", "settings": {"functional": "hse06"}}, "method": {"name": "the electrons' response in HSE06, for the crystal as relaxed in r²SCAN", "program": "dft"}, "notes": ["The remaining notes are on the crystal's structure and ground state.", "A real form can lie above another if it is made at high pressure or temperature. DFT can also misrank two forms, as r²SCAN puts rutile above anatase, and hcp Co above bcc.", "r²SCAN binds monovalent Cu in oxides too weakly against divalent Cu and the metal, by about 0.1 eV for each Cu atom in our test against measurement. So it makes Cu₂O unstable against CuO and Cu, though the real one is stable.", "r²SCAN can choose the wrong magnetic order, or give one to a crystal that really has none."], "caution": "The crystal's structure or ground state is in some doubt; see the notes after the results.", "structure": {"cell": {"a": 2.894, "c": 5.141}, "sites": [["Cu", "2c", 0, 0.5, 0], ["O", "2e", 0, 0, 0.25]], "relaxed_in": "r²SCAN", "starting_structure": "a measured one from the Crystallography Open Database"}, "ground_state": {"method": "r²SCAN", "program": "dft", "energy_above_hull_meV_per_atom": 9, "magnetic_order": "antiferromagnetic"}, "notes_on_the_results": {"notes": ["It was stopped before it finished.", "The remaining notes are on the crystal's structure and ground state.", "Its volume ends 6% larger than in the measured structure from which it began, which is beyond the usual error.", "The crystal's relaxation began in space group C2/c with 4 atoms in the primitive cell, and ended within 0.03 Å of the higher symmetry of space group P4_2/mmc.", "The crystal lies 9 meV per atom above another structure of this formula, one from the Materials Project in space group C2/c. That structure was calculated in its measured magnetic order, which our search of orders doesn't reach.", "Without a U, the gap in r²SCAN of a compound with moments on an open d shell can be several times too narrow."]}, "run_times": {"this_calculation": ["HSE06 single point (8 atoms, 120 k-points, spin-polarised): 33 min on 16 vCPUs (AMD EPYC).", "HSE06 DFPT permittivity and Born charges with their ground state, unfinished (8 atoms, 120 k-points, spin-polarised): 5.0 h on 16 vCPUs (AMD EPYC).", "Together these used 89 vCPU-hours."]}}